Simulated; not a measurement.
{"formula": "CaLa4Y3S8", "space_group": "R-3m", "property": "plasma frequency and Fermi velocity", "method": {"name": "r²SCAN", "program": "The DFT code and BoltzTraP2 26.3.1", "known_error": "In our tests on 28 metals, its plasma frequencies missed the measured ones by 13% in the median and were mostly too high, most of all in the magnets Fe and FeSn, at 1.7 and 2.6 times the measured."}, "notes": ["BoltzTraP2 interpolated the bands from 3281 irreducible k-points. The sums over the Fermi surface are at 300 K, without spin–orbit coupling. The plasma frequency is Drude's, unscreened. All electrons are taken to have one mean free path λ, which isn't calculated. Correlations that make electrons heavier are left out."], "structure": {"cell": {"a": 8.042, "c": 20.081}, "sites": [["Ca", "3a", 0, 0, 0], ["La", "3b", 0, 0, 0.5], ["La", "9d", 0.5, 0, 0.5], ["Y", "9e", 0.5, 0, 0], ["S", "6c", 0, 0, 0.2569], ["S", "18h", 0.1657, 0.8343, 0.5901]], "relaxed_in": "r²SCAN", "starting_structure": "a calculated one from the Alexandria database"}, "values": {"plasma_frequency_eV": 4.42, "rms_fermi_velocity_1e5_m_per_s": 5.99, "resistivity_times_mean_free_path_1e-16_ohm_m2": 16.4, "lowest_plasma_frequency_eV": 4.39, "highest_plasma_frequency_eV": 4.46, "resistivity_times_mean_free_path_along_best_axis_1e-16_ohm_m2": 16.1, "resistivity_times_mean_free_path_along_worst_axis_1e-16_ohm_m2": 16.5}, "ground_state": {"method": "r²SCAN", "program": "dft", "energy_above_hull_meV_per_atom": 16, "magnetic_order": "none"}, "notes_on_the_results": {"notes": ["The plasma frequency is 4.39 eV in the ab plane and 4.46 along c, with a root mean square of 4.42. On their own k-mesh, these sums have 0.49 states per eV and atom at the Fermi level.", "The resistivity times λ is 16.5 × 10⁻¹⁶ Ω m² in the ab plane and 16.1 along c, with a harmonic mean of 16.4."]}, "run_times": {"this_property": ["r²SCAN single point with band energies, 13 runs (16 atoms, 5×5×5 k-mesh): from 12 s (bands at 32 k-points) to 85 s (bands at 1,094 k-points) on 16 vCPUs (AMD EPYC), summing to 8.7 min.", "BoltzTraP2, band interpolation and Boltzmann transport, 5 runs (16 atoms): from 4 s (7 bands, 32 irreducible k-points) to 10 s (8 bands, 1,156 irreducible k-points) on 4 vCPUs (Intel Xeon), summing to 28 s.", "BoltzTraP2, band interpolation and Boltzmann transport (16 atoms, 8 bands, 3,281 irreducible k-points): 44 s on 32 vCPUs (AMD EPYC).", "Together these used 2.7 vCPU-hours."]}}